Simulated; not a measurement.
{"title": "SiCl₄(g) → SiCl₃* + Cl*, at an atom of a step's edge and the lower terrace's nearest (bare Si and bare C) on otherwise H-covered 4H-SiC(000-1) with bilayer steps", "sort": "dissociative adsorption", "process": "epitaxy on 4H-SiC from the vapour, or its doping, pretreatment or contamination", "equation": "SiCl₄(g) → SiCl₃* + Cl*", "surface": "H-covered 4H-SiC(000-1) with bilayer steps: the face that ends in C, with a strip of the top bilayer, four zigzag chains wide, that runs along ⟨11-20⟩ and repeats every eight. The slab is two atomic layers thinner between the strips. The site is at the edge that ends in atoms with one dangling bond each. At the other edge, a top atom of Si is bonded to the lower terrace, and one of C bears two H. The terraces are far narrower than an off-axis wafer's, and only one of the polytype's two sorts of bilayer is on top. Each dangling bond bears H, except at the reacting site. The site is an atom of a step's edge and the lower terrace's nearest (Si and C), which are bare. What it costs to uncover a site isn't counted. In the equation, * marks a group on the surface.", "molecules": ["silicon tetrachloride"], "series": [{"series": "dissociative adsorption, as the reaction changes (crystal: 4H-SiC; face: (000-1) with bilayer steps; cover of the other sites: H; at an atom of a step's edge and the lower terrace's nearest (bare Si and bare C))", "what_changes": "the reaction", "here": "SiCl₄(g) → SiCl₃* + Cl*"}, {"series": "dissociative adsorption, as the face changes (reaction: SiCl₄(g) → SiCl₃* + Cl*; crystal: 4H-SiC; cover of the other sites: H; site: an atom of a step's edge and the lower terrace's nearest)", "what_changes": "the face", "here": "(000-1) with bilayer steps, at an atom of a step's edge and the lower terrace's nearest (bare Si and bare C)"}, {"series": "dissociative adsorption, as the site changes (reaction: SiCl₄(g) → SiCl₃* + Cl*; crystal: 4H-SiC; face: (000-1) with bilayer steps; cover of the other sites: H)", "what_changes": "the site", "here": "at an atom of a step's edge and the lower terrace's nearest (bare Si and bare C)"}], "method": {"slab": "The slab has 6 atomic layers, and was built at the bulk's r²SCAN+rVV10 lattice constants. Its lowest two layers are held, as is the underside's ending of H. The top's reconstruction and cover were chosen, and weren't tested against others. For this record DFT relaxed all but the 96 held atoms of the slab's 230 (Si₈₀C₈₀H₇₀), in a periodic cell of 12.30 by 21.30 Å at 90° (2.62 nm²) that is 25 Å high.", "dft": "Plane-wave PAW DFT in our DFT code, with a cutoff of 510 eV (around which the plane waves fade out), the single k-point (0.25, 0.25), Gaussian smearing of 0.02 eV and a dipole correction. Each gas is one molecule in a box, at the same cutoff. Structures were converged on r²SCAN+rVV10's own forces, to 0.03 eV/Å unless a doubt says otherwise, by our optimiser, in which a learned potential only chooses the next point. Each energy is then a single point with a search for lower electronic states, magnetic ones included. The values in HSE06-D3(BJ), rev-vdW-DF2 and RPBE are such single points on r²SCAN+rVV10's structures, and not those methods' own minima or saddles. RPBE has no dispersion term, so can put a state that dispersion binds, as it does a large adsorbed molecule, far too high.", "search": "Paths were searched with the potential PET-MAD (PET-MAD-S 1.6, learned from r²SCAN without spin), with D3(BJ) added. From 2 choices of reacting atoms it relaxed 95 poses with the bonds half made, tried to climb from 3 of them to saddles, and drove the bonds from 10 other starts, and found 9 paths, repeats included. The choices were of these sorts: SiCl₃ goes to the Si atom and Cl to the C atom; SiCl₃ goes to the C atom and Cl to the Si atom. DFT puts this surface lowest with opposed spins on its two bare atoms, but the potential knows no spin and searched on the closed shell's structure, so a radical's route could have been missed. 2 of the lowest paths were then tried in DFT. The record gives one that runs downhill from the gas if there is one, and otherwise the lowest, preferring those without side reactions. Each saddle has a negative curvature in DFT, and was followed down on both sides. A lower path, or another reaction altogether, may exist. Any barrier between the gas and the path's start wasn't searched for in DFT.", "zero_point_terms": "They are harmonic, from the vibrations of 15 atoms at and around the reacting bonds, with all the others held. Each is for r²SCAN+rVV10's own states, and needn't suit a method whose value is between others."}, "known_errors": ["This sort of step missed our check against measurements. Against 3 measured activation energies of hydrides' and HCl's sticking on Si(001) and Ge(001), with zero-point terms added and the lowest of our mechanisms for each, r²SCAN+rVV10 was off by 0.33 eV on average (98% of their mean size), and too low in each. On the same structures the error was 0.26 eV (77%) in HSE06-D3(BJ), 0.21 eV (62%) in rev-vdW-DF2, 0.19 eV (57%) in RPBE. An apparent activation energy of sticking is only a rough measure of the saddle's energy from the gas.", "In 94 random steps of this kind, a second search with two to four times the tries found a path more than 0.1 eV lower, or one with no barrier, in 6, where barriers averaged 1.0 eV. Six slower ones hadn't ended, and neither search can find a mechanism that wasn't among its routes.", "On our structures, mostly of non-metals, VASP's single points repeated 133 of r²SCAN+rVV10's barriers to 0.008 eV on average (1% of their mean size), and 159 reaction energies to 0.012 eV (1%). A finer k-mesh moved such values by under 0.01 eV on average (under 1%), and by 0.17 eV at most.", "Energies are electronic ones, extrapolated to no smearing, with no zero-point, thermal or entropy terms and no spin–orbit coupling. They hold for this slab and coverage, and the slab's size wasn't varied for this case."], "reacting_bonds": {"site_and_mechanism": "SiCl₃ goes to the C atom and Cl to the Si atom", "bonds_to_form": ["Si231–C42", "Cl232–Si19"], "bonds_to_break": ["Si231–Cl232"]}, "outcome": "One saddle was found on the path.", "values": [{"quantity": "barrier", "definition": "The energy of the saddle less that of the adsorbed complex. The path itself starts 0.07 eV above the latter, and no barrier between those two was calculated.", "eV": {"r²SCAN+rVV10": 0.48, "HSE06-D3(BJ)": 0.29, "rev-vdW-DF2": 0.32, "RPBE": 0.8}, "agreement": "The slab's 3 methods with dispersion span 0.19 eV, or 40% of r²SCAN+rVV10's value.", "zero_point_term_to_add_eV": {"r²SCAN+rVV10": 0.03}}, {"quantity": "saddle's energy from the gas", "definition": "The energy of the saddle less that of the reactants apart. It's negative where the saddle lies below the gas's level.", "eV": {"r²SCAN+rVV10": 0.08, "HSE06-D3(BJ)": -0.3, "rev-vdW-DF2": -0.07, "RPBE": 1.04}, "agreement": "The slab's 3 methods with dispersion disagree on the sign, and span 0.38 eV. RPBE, without dispersion, has the same sign as r²SCAN+rVV10.", "zero_point_term_to_add_eV": {"r²SCAN+rVV10": 0.03}}, {"quantity": "reverse barrier", "definition": "The energy of the saddle less that of the path's end.", "eV": {"r²SCAN+rVV10": 1.21, "HSE06-D3(BJ)": 1.46, "rev-vdW-DF2": 1.2, "RPBE": 0.57}, "agreement": "The slab's 3 methods with dispersion span 0.26 eV, or 21% of r²SCAN+rVV10's value.", "zero_point_term_to_add_eV": {"r²SCAN+rVV10": 0.01}}, {"quantity": "largest rise", "definition": "Each method's own largest rise from one state to a later one, between the reactants and the products, among the states that it calculated. In r²SCAN+rVV10 it's from the adsorbed complex to the saddle.", "eV": {"r²SCAN+rVV10": 0.48, "HSE06-D3(BJ)": 0.29, "rev-vdW-DF2": 0.32, "RPBE": 1.04}, "agreement": "The slab's 3 methods with dispersion span 0.19 eV, or 40% of r²SCAN+rVV10's value.", "zero_point_term_to_add_eV": {"r²SCAN+rVV10": 0.03}}, {"quantity": "adsorption energy", "definition": "The energy of the adsorbed complex less that of the reactants apart. It's negative where the gas binds, before it reacts. Only places near the reacting sites were searched.", "eV": {"r²SCAN+rVV10": -0.4, "HSE06-D3(BJ)": -0.59, "rev-vdW-DF2": -0.39, "RPBE": 0.23}, "agreement": "The slab's 3 methods with dispersion agree on the sign, and span 0.20 eV, or 50% of r²SCAN+rVV10's value. RPBE, without dispersion, has the opposite sign to r²SCAN+rVV10.", "zero_point_term_to_add_eV": {"r²SCAN+rVV10": 0.01}}, {"quantity": "reaction energy", "definition": "The energy of the path's end less that of the reactants apart. It's negative where the step releases energy. The product is the minimum in which this path ends, and may not be the lowest.", "eV": {"r²SCAN+rVV10": -1.14, "HSE06-D3(BJ)": -1.76, "rev-vdW-DF2": -1.27, "RPBE": 0.47}, "agreement": "The slab's 3 methods with dispersion agree on the sign, and span 0.62 eV, or 54% of r²SCAN+rVV10's value. RPBE, without dispersion, has the opposite sign to r²SCAN+rVV10.", "zero_point_term_to_add_eV": {"r²SCAN+rVV10": 0.03}}, {"quantity": "reaction energy to the lowest product found", "definition": "The same equation's energy, to the lowest product of a separate search over sites and conformers, which a learned potential proposed and DFT relaxed. No path to that product was calculated. This case's series take this value. Its route or site, before it relaxed: SiCl₃ goes to the Si atom and Cl to the C atom. In it Si19 is bonded to C3, C2, C47 and Si231; C42 is bonded to Cl232, Si70, Si75 and Si74; Si231 is bonded to Cl234, Cl235, Cl233 and Si19; Cl232 is bonded to C42.", "eV": {"r²SCAN+rVV10": -1.42, "HSE06-D3(BJ)": -1.97, "rev-vdW-DF2": -1.59, "RPBE": -0.2}, "agreement": "The slab's 3 methods with dispersion agree on the sign, and span 0.55 eV, or 39% of r²SCAN+rVV10's value. RPBE, without dispersion, has the same sign as r²SCAN+rVV10."}], "rate_constants": {"about": "log₁₀ of rates in s⁻¹ over one saddle at one site, by harmonic transition-state theory. Each takes its method's energies, and r²SCAN+rVV10's quantum vibrations of the atoms that the zero-point terms cover, with those under 50 cm⁻¹ raised to that. The spread is that of the methods with dispersion. It isn't the whole error, since tunnelling, other paths, anharmonic motion and the other atoms' entropy are left out. None is given where a barrier is too low for the theory, or from a molecule that the method binds by under 3kT. They haven't been checked against measurements, and aren't rates of growth or etching.", "tables": [{"of": "From the gas over the saddle. It's for a free site and an ideal gas at 1 Torr, and holds while adsorbed molecules mostly desorb again. None is given where they would mostly fill the site.", "rates": [{"celsius": 1100, "log10_per_second": {"r²SCAN+rVV10": 0.5, "HSE06-D3(BJ)": 1.9, "rev-vdW-DF2": 1.0, "RPBE": -3.1}, "spread_in_decades": 1.4}, {"celsius": 1350, "log10_per_second": {"r²SCAN+rVV10": 0.7, "HSE06-D3(BJ)": 1.8, "rev-vdW-DF2": 1.1, "RPBE": -2.3}, "spread_in_decades": 1.1}, {"celsius": 1600, "log10_per_second": {"r²SCAN+rVV10": 0.8, "HSE06-D3(BJ)": 1.8, "rev-vdW-DF2": 1.2, "RPBE": -1.8}, "spread_in_decades": 1.0}]}, {"of": "From the adsorbed complex over the saddle. The molecule can desorb instead, so this doesn't rank gases by how readily they react.", "rates": [{"celsius": 1100, "log10_per_second": {"r²SCAN+rVV10": 9.5, "HSE06-D3(BJ)": 10.1, "rev-vdW-DF2": 10.0, "RPBE": null}, "spread_in_decades": 0.6}, {"celsius": 1350, "log10_per_second": {"r²SCAN+rVV10": null, "HSE06-D3(BJ)": 10.3, "rev-vdW-DF2": null, "RPBE": null}}, {"celsius": 1600, "log10_per_second": {"r²SCAN+rVV10": null, "HSE06-D3(BJ)": 10.4, "rev-vdW-DF2": null, "RPBE": null}}]}, {"of": "Backwards from the path's end over the saddle.", "rates": [{"celsius": 1100, "log10_per_second": {"r²SCAN+rVV10": 8.9, "HSE06-D3(BJ)": 8.0, "rev-vdW-DF2": 8.9, "RPBE": 11.3}, "spread_in_decades": 0.9}, {"celsius": 1350, "log10_per_second": {"r²SCAN+rVV10": 9.6, "HSE06-D3(BJ)": 8.8, "rev-vdW-DF2": 9.6, "RPBE": 11.6}, "spread_in_decades": 0.8}, {"celsius": 1600, "log10_per_second": {"r²SCAN+rVV10": 10.1, "HSE06-D3(BJ)": 9.4, "rev-vdW-DF2": 10.1, "RPBE": 11.8}, "spread_in_decades": 0.7}]}]}, "states": {"about": "All of these are r²SCAN+rVV10's, unless a key names another method. An atom's number is its place in the cell, and a bonded neighbour is any atom within about 1.3 times the sum of the covalent radii, which at a saddle can be a mere contact. Energies count from the surface before the step, with any arriving gas far away. An imaginary wavenumber is from DFT's curvature along a direction that the optimiser's model gave, so its size is a lower limit. Stiff vibrations are the harmonic ones above 1300 cm⁻¹, of the atoms around the reacting bonds alone. Atoms' moments are Hirshfeld's. A slab's gap and edges are those of the whole thin slab at its k-points, surface states and underside included, so they aren't the material's own. Those points omit Γ, so they can overstate even the slab's gap, and serve only to compare states. Where a molecule has no bound empty level, its LUMO is a state of its box. The dipole is the whole cell's, and is positive where its positive end is on top.", "in_order": [{"state": "the surface before the step", "is": "a minimum", "stiff_vibrations_per_cm": [3015, 3017], "bonded_neighbours_Å": {"Si19": "C2 1.87, C47 1.87, C3 1.87", "C42": "Si75 1.83, Si74 1.84, Si70 1.84"}, "bader_charges_e": {"Si19": 2.2, "C42": -2.34}, "moments_muB": {"cell": 0.0, "C42": -0.54, "Si19": 0.52}, "gap_eV": {"r²SCAN+rVV10": 0.94, "HSE06-D3(BJ)": 1.42}, "band_edges_from_the_vacuum_eV": {"r²SCAN+rVV10": {"highest_filled": -3.8, "lowest_empty": -2.86}, "HSE06-D3(BJ)": {"highest_filled": -4.03, "lowest_empty": -2.61}}, "dipole_e_Å": 2.48}, {"state": "the arriving gas", "is": "a molecule of SiCl₄", "lengths_Å": {"Si231–Cl232": 2.02}, "bonded_neighbours_Å": {"Si231": "Cl232 2.02, Cl233 2.02, Cl234 2.02, Cl235 2.02", "Cl232": "Si231 2.02"}, "bader_charges_e": {"Si231": 3.03, "Cl232": -0.76}, "homo_lumo_gap_eV": {"r²SCAN+rVV10": 7.08, "HSE06-D3(BJ)": 7.89}}, {"state": "the adsorbed complex", "is": "a minimum off the path, the lowest that was found with the gas whole, which may lie at another site", "energy_eV": -0.4, "lengths_Å": {"Si231–Cl232": 2.02, "Cl232–H225": 2.86, "Cl235–H221": 2.89}, "stiff_vibrations_per_cm": [3013, 3018], "bonded_neighbours_Å": {"H221": "C38 1.10", "H225": "C43 1.10", "Si231": "Cl235 2.02, Cl232 2.02, Cl234 2.03, Cl233 2.03", "Cl232": "Si231 2.02", "Cl235": "Si231 2.02"}, "bader_charges_e": {"H221": 0.0, "H225": 0.02, "Si231": 3.03, "Cl232": -0.76, "Cl235": -0.76, "sum over the atoms from the gas": -0.02}, "moments_muB": {"cell": 0.0, "C42": -0.55, "Si19": 0.5}, "gap_eV": {"r²SCAN+rVV10": 0.94, "HSE06-D3(BJ)": 1.45}, "dipole_e_Å": 2.44}, {"state": "the path's start", "is": "a minimum", "energy_eV": -0.33, "lengths_Å": {"Si231–C42": 4.77, "Cl232–Si19": 3.29, "Si231–Cl232": 2.03}}, {"state": "the saddle", "is": "a saddle", "energy_eV": 0.08, "lengths_Å": {"Si231–C42": 4.0, "Cl232–Si19": 2.4, "Si231–Cl232": 2.17}, "angles_deg": {"Cl232–Si231–C42": 58, "Si231–Cl232–Si19": 118}, "imaginary_wavenumber_per_cm": 69, "stiff_vibrations_per_cm": [3027, 3051], "bonded_neighbours_Å": {"Si19": "C47 1.81, C2 1.82, C3 1.83, Cl232 2.40", "C42": "Si75 1.80, Si74 1.80, Si70 1.82", "Si231": "H214 1.89, Cl235 2.03, Cl234 2.05, Cl233 2.08, Cl232 2.17", "Cl232": "Si231 2.17, Si19 2.40"}, "bader_charges_e": {"Si19": 2.83, "C42": -2.79, "Si231": 2.9, "Cl232": -0.76, "sum over the atoms from the gas": -0.11}, "gap_eV": {"r²SCAN+rVV10": 0.74, "HSE06-D3(BJ)": 1.32}, "dipole_e_Å": 2.52, "other_bonds_since_the_reactants": "H214–Si231 formed"}, {"state": "the path's end", "is": "a minimum", "energy_eV": -1.14, "lengths_Å": {"Si231–C42": 2.12, "Cl232–Si19": 2.1, "Si231–Cl232": 2.78}, "stiff_vibrations_per_cm": [3018, 3036], "bonded_neighbours_Å": {"Si19": "C3 1.84, C2 1.85, C47 1.86, Cl232 2.10", "C42": "Si74 1.92, Si70 1.94, Si75 1.98, Si231 2.12", "Si231": "Cl233 2.11, Cl235 2.13, Cl234 2.19, C42 2.12", "Cl232": "Si19 2.10"}, "bader_charges_e": {"Si19": 2.92, "C42": -2.56, "Si231": 2.59, "Cl232": -0.78, "sum over the atoms from the gas": -0.45}, "gap_eV": {"r²SCAN+rVV10": 2.58, "HSE06-D3(BJ)": 3.26}, "dipole_e_Å": 1.91}]}, "structures": {"about": "Positions in Å of the reacting groups and the atoms that hold them, with the vacuum along +z. The slab is periodic in its plane, so two bonded atoms may be printed a cell apart. The minima and saddles are r²SCAN+rVV10's.", "the path's start": "C2 4.60 9.69 13.13; C3 7.67 9.68 13.13; Si19 6.12 9.07 12.38; C42 4.62 6.24 10.63; C47 6.15 8.89 10.60; Si70 4.61 4.51 10.04; Si74 3.13 7.06 10.03; Si75 6.10 7.05 10.02; H214 3.04 7.44 13.03; Si231 4.89 5.79 15.37; Cl232 6.52 6.48 14.36; Cl233 5.54 4.66 16.92; Cl234 3.85 7.37 16.11; Cl235 3.73 4.68 14.16", "the saddle": "C2 4.62 9.78 13.12; C3 7.68 9.71 13.13; Si19 6.13 9.03 12.44; C42 4.61 6.23 10.63; C47 6.15 8.87 10.63; Si70 4.61 4.50 10.04; Si74 3.13 7.05 10.02; Si75 6.09 7.04 10.02; H214 3.33 7.50 13.15; Si231 4.05 6.48 14.58; Cl232 5.95 6.96 13.64; Cl233 5.01 5.26 15.97; Cl234 3.31 7.94 15.81; Cl235 2.71 5.14 13.84", "the path's end": "C2 4.63 9.71 13.11; C3 7.74 9.81 13.11; Si19 6.21 8.97 12.51; C42 4.53 6.17 10.86; C47 6.16 8.87 10.65; Si70 4.60 4.42 10.04; Si74 3.06 7.10 10.03; Si75 6.12 7.07 10.09; H214 3.02 7.44 12.72; Si231 4.11 5.87 12.92; Cl232 6.55 7.11 13.42; Cl233 5.25 4.23 13.58; Cl234 3.99 6.81 14.88; Cl235 2.23 4.94 13.31"}, "run_times": ["relaxations with the learned potential PET-MAD and D3(BJ) (230 atoms): 41 s on 8 vCPUs (Intel Xeon).", "r²SCAN+rVV10 relaxation in our DFT code, with the learned potential PET-MAD choosing the steps, 8 runs (230 to 235 atoms): 83 to 779 s each on 16 vCPUs (AMD EPYC, Intel Xeon).", "r²SCAN+rVV10 single point in our DFT code, with a search for lower electronic states, 11 runs (230 to 235 atoms): 181 to 955 s each on 16 vCPUs (AMD EPYC, AMD EPYC 9755, Intel Xeon, Intel Xeon 6975P-C).", "search for the step's paths with the learned potential PET-MAD and D3(BJ) (235 atoms): 4,081 s on 16 vCPUs (Intel Xeon).", "r²SCAN+rVV10 relaxation of a molecule in our DFT code, with the learned potential PET-MAD choosing the steps (5 atoms): 13 s on 8 vCPUs (AMD EPYC).", "r²SCAN+rVV10 single point of a molecule in our DFT code, with a search for lower electronic states (5 atoms): 20 s on 8 vCPUs (AMD EPYC).", "r²SCAN+rVV10 search for saddles and their ends in our DFT code, with the learned potential PET-MAD choosing the steps (235 atoms): 4,490 s on 16 vCPUs (AMD EPYC).", "search for the lowest product with the learned potential PET-MAD and D3(BJ) (235 atoms): 342 s on 16 vCPUs (Intel Xeon).", "rev-vdW-DF2 single point in our DFT code, with a search for lower electronic states, 2 runs (230 to 235 atoms): 170 to 253 s each on 16 vCPUs (Intel Xeon, Intel Xeon 6975P-C).", "RPBE single point in our DFT code, with a search for lower electronic states, 2 runs (230 to 235 atoms): 124 to 405 s each on 16 vCPUs (Intel Xeon, Intel Xeon 6975P-C).", "HSE06-D3(BJ) single point in our DFT code, with a search for lower electronic states (235 atoms): 32 s on one H100.", "ωB97M-V single point in our DFT code, with a search for lower electronic states (235 atoms): 105 s on one H100.", "rev-vdW-DF2 single point of a molecule in our DFT code, with a search for lower electronic states (5 atoms): 12 s on 8 vCPUs (AMD EPYC).", "RPBE single point of a molecule in our DFT code, with a search for lower electronic states (5 atoms): 16 s on 8 vCPUs (Intel Xeon).", "HSE06-D3(BJ) single point of a molecule in our DFT code, with a search for lower electronic states (5 atoms): 14 s on 8 vCPUs (AMD EPYC).", "HSE06-D3(BJ) single point in our DFT code, with a search for lower electronic states (230 atoms): 34 s on one H200.", "rev-vdW-DF2 single points on 3 structures in our DFT code, with a search for lower electronic states (235 atoms): 500 s on 16 vCPUs (AMD EPYC).", "RPBE single points on 3 structures in our DFT code, with a search for lower electronic states (235 atoms): 487 s on 16 vCPUs (AMD EPYC).", "HSE06-D3(BJ) single points on 3 structures in our DFT code, with a search for lower electronic states (235 atoms): 73 s on one H200.", "r²SCAN+rVV10 force constants by finite differences in our DFT code, 4 runs (230 to 235 atoms): 1,599 to 7,702 s each on 16 vCPUs (AMD EPYC).", "r²SCAN+rVV10 force constants by finite differences in our DFT code (5 atoms): 76 s on 8 vCPUs (AMD EPYC)."]}